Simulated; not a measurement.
{"formula": "MnTi3O8", "space_group": "P6_3mc", "property": "band gap", "method": {"name": "HSE06, without phonons or spin–orbit coupling", "program": "dft", "known_error": "In our tests on 44 magnetic insulators of 3d metals, HSE06 missed the measured gap, mostly an edge of absorption, by 0.7 eV on average, and was usually too wide."}, "notes": ["Excitations within a partly filled d shell can absorb light far below this gap.", "The remaining notes are on the crystal's structure and ground state.", "r²SCAN+U can choose the wrong magnetic order, or give one to a crystal that really has none."], "structure": {"cell": {"a": 5.908, "c": 8.728}, "sites": [["Mn", "2b", "1/3", "2/3", 0], ["Ti", "6c", 0.1667, 0.8333, 0.2766], ["O", "2a", 0, 0, 0.1702], ["O", "2b", "1/3", "2/3", 0.3876], ["O", "6c", 0.1738, 0.8262, 0.8774], ["O", "6c", 0.4726, 0.5274, 0.1381]], "relaxed_in": "r²SCAN+U (U = 1.7 eV on Mn and 1.4 eV on Ti)", "starting_structure": "a calculated one from the Alexandria database"}, "values": {"band_gap_eV": 3.57, "gap_type": "direct", "valence_top_at": "Γ", "conduction_bottom_at": "Γ", "least_direct_gap_eV": 3.57, "sizes_of_the_largest_moments_within_atomic_spheres_μB": {"Mn": 2.67}}, "ground_state": {"method": "r²SCAN+U", "program": "dft", "energy_above_hull_meV_per_atom": 101, "band_gap_eV": 2.55, "magnetic_order": "ferromagnetic"}, "notes_on_the_results": {"notes": ["Both edges belong to the majority spin."]}, "run_times": {"this_property": ["HSE06 single point with band energies (24 atoms, 48 k-points, bands at 5 k-points, spin-polarised): 83 s on 16 vCPUs (AMD EPYC)."]}}